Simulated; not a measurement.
{"formula": "Mg10Ir19B16", "space_group": "I-43m", "property": "surface energy and work function", "of": {"face": "(1 0 0)", "terminations": ["2 B, with 2 B at 0.25 Å and 2 Ir at 0.44 Å beneath it as cut", "Mg, with Mg2B4 at 0.11 Å beneath it as cut"]}, "method": {"name": "r²SCAN on a slab", "program": "dft", "known_error": "In our r²SCAN tests, work functions were 0.2 eV too low on average and up to 0.7 (37 faces of 16 crystals), and five elements' mean surface energies within 21% of measurement; compounds' are untested."}, "notes": ["The surface stress is rough: in our test on one face of a metal, it went from 0.8 to 1.9 N/m with the mesh and the thickness.", "The slab's two sides differ, so its energy and stress are their means, and any pair of numbers is in the order of the terminations.", "The slab is bare and stoichiometric. A learned potential (PET-OMat) chose its cut and starting positions, from which r²SCAN relaxed it, with its middle held. A reconstruction may have been missed, and no other thickness was tried.", "The values leave out spin–orbit coupling."], "caution": "Some of these results are doubtful; see the notes after them.", "structure": {"cell": {"a": 10.568}, "sites": [["Mg", "8c", 0.1676, 0.1676, 0.1676], ["Mg", "12e", 0.3459, 0, 0], ["Ir", "2a", 0, 0, 0], ["Ir", "12d", 0.25, 0.5, 0], ["Ir", "24g", 0.2481, 0.2481, 0.4304], ["B", "8c", 0.3886, 0.3886, 0.3886], ["B", "24g", 0.1634, 0.1634, 0.5879]], "relaxed_in": "r²SCAN", "starting_structure": "a calculated one from the Materials Project", "slab": {"atoms": 90, "thickness_A": 10.6, "surface_cell": {"a": 10.57, "b": 10.57, "gamma": 90.0}}}, "values": {"mean_surface_energy_J_per_m2": 1.87, "work_function_eV": [4.68, 4.46], "mean_tensile_surface_stress_averaged_over_directions_N_per_m": 1.5, "outer_atoms_move_out_from_slab_middle_A": [{"B": -0.57}, {"Mg": -0.27}]}, "ground_state": {"method": "r²SCAN", "program": "dft", "energy_above_hull_meV_per_atom": 0, "magnetic_order": "none"}, "notes_on_the_results": {"notes": ["Relaxing forms new Mg–B bonds of 2.29 Å in place of severed ones.", "It moves Mg atoms by up to 2.3 Å, so the values are of a face that has rearranged, and may no longer end as it was cut.", "The cut breaks 16.1 Mg–Ir (2.81 to 3.10 Å), 14.3 Ir–B (2.15 to 2.17 Å), 7.2 Ir–Ir (2.72 to 2.73 Å), 7.2 Mg–B (2.54 to 2.66 Å) and 4.5 Mg–Mg (3.13 to 3.26 Å) bonds per nm², besides 7.2 Mg–B (2.99 to 3.07 Å) contacts, for the two new faces together.", "Another cut of this face gives 1.93 J/m², as the mean of its two sides."]}, "run_times": {"this_property": ["The learned potential PET-OMat, first guess at the structure, which DFT may not use (45 atoms): 9 s on 4 vCPUs (Intel Xeon).", "The learned potential PET-OMat, screening and relaxations of candidate slabs, 4 runs: from 2.1 min (at most 112 atoms, 1 face) to 6.5 min (at most 191 atoms, 4 faces) on 16 vCPUs (AMD EPYC), summing to 14 min.", "r²SCAN relaxation in a fixed cell, 4 runs (cell with vacuum): from 2.2 min (90 atoms, 16 k-points, 7 steps) to 4.1 min (135 atoms, 12 k-points, 8 steps) on 16 vCPUs (AMD EPYC), summing to 11 min.", "r²SCAN single point, 7 runs: from 96 s (45 atoms, 384 k-points) to 4.2 min (45 atoms, 468 k-points) on 16 vCPUs, summing to 19 min.", "Together these used 12 vCPU-hours.", "These runs were for 4 cuts of its faces together."]}}